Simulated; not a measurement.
{"formula": "La3Ni7B2", "space_group": "R-3m", "property": "Bader charges", "method": {"name": "r²SCAN, with Bader's analysis of the density", "program": "our DFT code", "known_error": "In our tests on over 100 crystals, our DFT code's and VASP's mean charges of an element differed by 0.01 e in the median, and by about 0.3 e at most, in perchlorates, where our DFT code's match a calculation with all the electrons."}, "notes": ["Sites are numbered by element in the order of the structure's list, and are given only where an element's atoms differ by 0.05 e or more.", "A Bader charge is not an oxidation state: in a salt it's usually smaller, and in an alloy it also counts how the atoms share the space.", "Our own script averages the atoms' charges, and gives any maximum of the density on a bond between two like atoms of a non-metal or metalloid to those atoms.", "Electrons between the atoms, as in an electride, count as an atom's unless the density has a maximum there."], "structure": {"cell": {"a": 5.211, "c": 21.648}, "sites": [["La", "3a", 0, 0, 0], ["La", "6c", 0, 0, 0.1459], ["Ni", "3b", 0, 0, 0.5], ["Ni", "18h", 0.1631, 0.8369, 0.3978], ["B", "6c", 0, 0, 0.33]], "relaxed_in": "r²SCAN", "starting_structure": "a calculated one, made by putting other elements into a structure from the Materials Project or the Crystallography Open Database and relaxing it with the learned potential PET-OMat"}, "values": {"mean_charges_e": {"La": 1.18, "Ni": -0.4, "B": -0.37}, "charges_of_unlike_sites_e": {"La1": 1.34, "La2": 1.1, "Ni1": -0.59, "Ni2": -0.37}, "mean_basin_volumes_Å3": {"La": 19.4, "Ni": 13.6, "B": 8.2}}, "ground_state": {"method": "r²SCAN", "program": "our DFT code", "energy_above_hull_meV_per_atom": 43, "magnetic_order": "none"}, "repeats": [{"of": "Bader's analysis", "report": ["The program critic2 divided VASP's r²SCAN density of our DFT code's structure among the atoms by Bader's method.", "Bader charges, in e, as each element's mean: La +1.17, Ni −0.39 and B −0.38.", "Where an element's atoms differ, their charges by site are: La1 +1.34, La2 +1.09, Ni1 −0.58 and Ni2 −0.36."]}], "run_times": {"this_property": ["Our DFT code, r²SCAN single point with Bader charges (12 atoms, 675 k-points): 50 s on 4 vCPUs (AMD EPYC)."]}}